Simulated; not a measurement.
{"material": "A free film of polar orthorhombic (Pca2₁) ZrO2 with (011) faces, 8 layers of cations thick, at its crystal's own lattice, with 3 × (NH3 taken up) on each face of the cell", "series": ["A free film of polar orthorhombic (Pca2₁) ZrO2 with (011) faces, 8 layers of cations thick, at its crystal's own lattice, with both faces ended alike. What changes is the ending.", "A free film of a compound in the phase polar orthorhombic (Pca2₁) with (011) faces, 8 layers of cations thick, at its crystal's own lattice, with 3 × (NH3 taken up) on each face of the cell. What changes is the compound.", "A free film of ZrO2 with faces that come from the fluorite cube's {110}, 8 layers of cations thick, at its crystal's own lattice, with 3 × (NH3 taken up) on each face of the cell. What changes is the phase and its face.", "A free film of polar orthorhombic (Pca2₁) ZrO2 with (011) faces, 8 layers of cations thick, at its crystal's own lattice, with n × (NH3 taken up) on each face of the cell. What changes is the number n."], "method": "Plane-wave PAW DFT in VASP 6.6.1, with static nuclei and a 600 eV cutoff, on a neutral periodic film of Zr16O32H18N6 with 14 Å of vacuum and a dipole correction. It was cut from the crystal's r²SCAN+rVV10 structure (indexed on a cell of 5.273, 5.062 and 5.085 Å at 90.0°, 90.0° and 90.0°), with a face of 5.273 × 7.175 Å at 90.0°. Energies are on a 2×1 k-mesh that is shifted off Γ. Levels are on a 2×2 one with Γ, which can miss a band's edge, and so are HSE06's energies, as differences from r²SCAN+rVV10's. One-shot HSE06 is HSE06's energy and levels on r²SCAN+rVV10's orbitals, without self-consistency. There is no vibrational energy, substrate or electrode. The learned potential PET-MAD, with an electrostatic term of ours, relaxed 1892 arrangements of a face on 1 cut of the crystal, with the inside held, and then 48 whole films. It also relaxed 3 starts made from the forms that like films take at another thickness or strain, in a smaller cell or in a like compound. With steps from PET-MAD, r²SCAN+rVV10 relaxed 7 structures, and this is the lowest that keeps the phase. The others ended +0.01, +0.02, +0.02, +0.16, +0.17 and -0.37 eV from it. No larger cell was searched, and no other phase unless this film or a like one fell into it. Every atom was free, with no symmetry. The other functionals' values are single points on that structure and on its crystal's. By our own marks, a film keeps its phase if at most a twentieth of its middle layers' bonds break, as few are new, and as vectors they lie within 0.35 Å of the crystal's on average. A bond that moves by over 1.2 Å counts as broken.", "known_errors": ["r²SCAN+rVV10's adsorption energies of water, with no vibrations, against 10 heats measured on oxides' powders: 39% off on average (our mark is 25%), and 10 are too large in size; the changes between them are 59% off (mark 50%), and 26 of 33 go the right way. This missed our marks.", "r²SCAN+rVV10's adsorption energies of water and ammonia, with no vibrations, against 6 from thermal desorption off single faces of TiO2 and MgO: 24% off on average (our mark is 25%), and 5 are too large in size; the changes between them are 40% off (mark 50%), and 6 of 6 go the right way. This met our marks.", "r²SCAN+rVV10's surface energies with water, against 7 measured on powders: 62% off on average (our mark is 25%), and 0 are too large in size; the changes between them are 92% off (mark 50%), and 13 of 17 go the right way. This missed our marks.", "The crystals' ionisation energies in HSE06, one-shot or self-consistent, against 9 from photoemission on oxides and GaN: 7% off on average (our mark is 10%), and 3 are too large in size; the changes between them are 71% off (mark 50%), and 24 of 27 go the right way. This missed our marks.", "A search with twice the effort, from another seed, found a lower form, by over 0.02 J/m², in 3 of 34 films with an ending or moved ions that keep their phase. The largest gain was 0.09 J/m², or 8% of their mean surface energy.", "The records give the forms so found, but a film with no such start may have missed as much.", "With hydrogen on the faces, the levels depend on which of several nearly tied arrangements is lowest. In 33 of our first 94 watered films with several forms, those within 0.1 eV of each other differed by over 0.5 eV in the vacuum's step, and by up to 1.9 eV, or 30% of an ionisation energy.", "In PBEsol, Quantum ESPRESSO's energies for each area differ from VASP's by 1.1% on average, in 82 of our bare films.", "On average over the 319 of our bare ZrO2 films that had both, one-shot HSE06 differs from self-consistent HSE06 by 0.2% in the energy for each area, +0.05 eV (+0.6%) in the ionisation energy and +0.12 eV (+2.4%) in the gap."], "doubts": ["Some of these results are doubtful; see the notes after them."], "thickness_at_the_crystal's_density_nm": 1.43, "r²SCAN+rVV10_phase": "Of the 81 bonds that its middle has as cut, it has broken 0, and it has made 1 new. As vectors they lie 0.18 Å from the crystal's. The coordination there is 6.4. So it keeps its phase. It is only metastable, as another film that was found lies 0.37 eV a cell (23 meV per cation) lower in r²SCAN+rVV10, at the same lattice. Of the 81 bonds that that one's middle has as cut, it has broken 1, and it has made 7 new. As vectors they lie 0.48 Å from the crystal's. The coordination there is 6.2. So it has left its phase, as it was cut. Of the compound's crystals that we calculated, each turned and strained to fit, the nearest to its middle is tetragonal (P4₂/nmc), with the atoms a root-mean-square 0.13 Å off, and the next is cubic P-43m (the rhombohedral R3m phase before any strain), at 0.21 Å.", "energies": {"about": "The film's energy over that of its crystal and the gases, for the area of its two faces, so it's their mean. The cell takes up 6 NH3, as free molecules at 0 K.", "excess_energy_J_per_m2": {"r²SCAN+rVV10": 0.545, "r²SCAN": 0.507, "PBEsol": 0.385, "LDA": 0.165, "one-shot HSE06": 0.545, "spread_as_percent_of_the_main_value": 70}, "the_compound's_usual_phase": "monoclinic (P2₁/c)", "the_film's_energy_over_that_phase's_crystal_and_the_gases_meV_per_cation": {"r²SCAN+rVV10": 195.6, "r²SCAN": 199.7, "PBEsol": 166.0, "LDA": 88.8, "one-shot HSE06": 223.3}, "its_own_crystal's_part_of_that_meV_per_cation": {"r²SCAN+rVV10": 34.8, "r²SCAN": 50.0, "PBEsol": 52.3, "LDA": 40.1, "one-shot HSE06": 62.4}, "coverage": "7.93 × (NH3 taken up) per nm²", "energy_of_the_change_from_the_bare_film_eV": {"for": "each (NH3 taken up)", "r²SCAN+rVV10": -1.096, "r²SCAN": -0.931, "PBEsol": -0.935, "LDA": -1.288, "one-shot HSE06": -0.804, "methods_agree_on_the_sign": "yes"}}, "r²SCAN+rVV10_stress": {"about": "The film's stress beyond its crystal's, as the mean of its two faces. It's positive where a face would shrink, and x is along the cell's first axis.", "excess_stress_N_per_m": {"xx": -1.68, "yy": -1.09, "xy": 0.16}}, "r²SCAN+rVV10_polarisation": {"the_crystal's_bound_charge_by_formal_charges": "0.91 e on each face of the cell (39 μC/cm²), positive on the bottom", "cations'_mean_shift_against_the_anions_along_x_y_and_the_normal_A": {"in_the_crystal": [0.0, 0.205, -0.204], "in_the_film's_middle": [-0.002, 0.194, -0.059]}, "about_that_shift": "The film's is the crystal's, plus the mean change in each middle cation's offset from the centre of the 8 anions that are its nearest in the unstrained crystal.", "that_shift_in_the_middle_along_the_crystal's_as_percent_of_it": 62}, "levels_eV": {"the_top's_vacuum_over_the_bottom's": {"r²SCAN+rVV10": 0.83, "r²SCAN": 0.82, "PBEsol": 0.68, "LDA": 0.7}, "about_the_edges": "Against the vacuum beside each face. The film's own edges are its last filled and first empty levels, wherever in the film they lie. The crystal's edges are those of the bulk, placed by the mean potential at the middle layers' cations, so they leave out surface states and confinement.", "the_film's_own_edges": {"r²SCAN+rVV10": {"top": {"ionisation_energy": 4.56, "electron_affinity": 1.94}, "bottom": {"ionisation_energy": 3.73, "electron_affinity": 1.11}, "gap": 2.62}, "one-shot HSE06": {"top": {"ionisation_energy": 5.23, "electron_affinity": 1.58}, "bottom": {"ionisation_energy": 4.4, "electron_affinity": 0.75}, "gap": 3.65}}, "the_crystal's_edges": {"r²SCAN+rVV10": {"top": {"ionisation_energy": 5.71, "electron_affinity": 1.33}, "bottom": {"ionisation_energy": 4.88, "electron_affinity": 0.5}, "gap": 4.38}, "one-shot HSE06": {"top": {"ionisation_energy": 6.46, "electron_affinity": 0.85}, "bottom": {"ionisation_energy": 5.63, "electron_affinity": 0.02}, "gap": 5.61}}, "change_in_the_crystal's_ionisation_energy_from_the_bare_film_as_the_faces'_mean": {"r²SCAN+rVV10": -0.89, "one-shot HSE06": -0.9, "methods_agree_on_the_sign": "yes"}}, "r²SCAN+rVV10_structure": {"about": "Coordinations are Hoppe's effective ones, with their weighted bond lengths. An anion's charge is Bader's, with its hydrogens'. A face's anions are those down to 1.2 Å under its outer layer of cations.", "space_group_within_0.05_A": "P1", "its_cut_leaves_two_like_faces": false, "the_crystal": {"coordination": 6.8, "bond_A": 2.148, "bader_charge_e": 2.68, "anions": ["4 O on 3 cations at 2.12 Å, -1.33 e", "4 O on 4 cations at 2.19 Å, -1.35 e"]}, "layers_of_cations_from_the_top": {"coordination": [6.7, 6.6, 6.6, 6.4, 6.4, 6.3, 6.9, 6.2], "bond_A": [2.165, 2.144, 2.137, 2.131, 2.133, 2.127, 2.159, 2.125], "bader_charge_e": [2.65, 2.67, 2.68, 2.68, 2.68, 2.67, 2.67, 2.62]}, "spacings_between_them_A": [1.692, 1.85, 1.755, 1.856, 1.753, 1.947, 1.52], "their_changes_from_the_crystal's_percent": [-5.7, 3.2, -2.2, 3.5, -2.3, 8.5, -15.2], "each_face's_anions_and_any_foreign_ones_inside": {"top": ["1 NH2 on 1 cation at 2.20 Å, -0.64 e", "2 NH3 on 1 cation at 2.37 Å, +0.04 e", "1 O on 2 cations at 2.06 Å, -1.30 e", "3 O on 3 cations at 2.10 Å, -1.30 e", "1 OH on 2 cations at 2.20 Å, -0.72 e"], "bottom": ["1 NH2 on 2 cations at 2.32 Å, -0.64 e", "1 NH3 on 0 cations, +0.01 e", "1 NH3 on 1 cation at 2.39 Å, +0.05 e", "3 O on 3 cations at 2.12 Å, -1.32 e", "1 OH on 1 cation at 2.06 Å, -0.72 e"]}, "cell_A": [[5.273, 0.0, 0.0], [0.0, 7.175, 0.0], [0.0, 0.0, 33.1]], "fractional_positions": {"H": "0.3101 0.2262 0.7889; 0.5798 0.7631 0.7803; 0.7100 0.1411 0.7764; 0.5531 0.5353 0.7697; 0.1858 0.4155 0.7693; 0.8273 0.6479 0.7627; 0.9473 0.2257 0.7497; 0.8267 0.0228 0.7366; 0.1844 0.9319 0.7168; 0.5542 0.5432 0.3019; 0.7075 0.7317 0.2948; 0.5983 0.2354 0.2610; 0.0753 0.6521 0.2510; 0.8864 0.0037 0.2445; 0.2237 0.4463 0.2437; 0.9116 0.4618 0.2423; 0.3738 0.1330 0.2356; 0.6233 0.2088 0.2111", "N": "0.3156 0.3134 0.7647; 0.6358 0.6602 0.7614; 0.7810 0.1524 0.7481; 0.6764 0.6313 0.3162; 0.0692 0.5114 0.2563; 0.5025 0.2386 0.2341", "O": "0.3681 0.9581 0.7178; 0.2766 0.5099 0.6999; 0.8808 0.8722 0.6983; 0.7485 0.4572 0.6923; 0.1477 0.2150 0.6621; 0.6356 0.1408 0.6482; 0.2468 0.7560 0.6457; 0.7423 0.7063 0.6354; 0.3528 0.4687 0.6035; 0.8679 0.3918 0.5943; 0.2682 0.0041 0.5910; 0.7719 0.9649 0.5847; 0.1479 0.7203 0.5488; 0.6461 0.6541 0.5383; 0.2273 0.2497 0.5355; 0.7232 0.2160 0.5317; 0.3602 0.9671 0.4950; 0.8647 0.9097 0.4830; 0.2910 0.4995 0.4815; 0.7873 0.4652 0.4782; 0.1464 0.2197 0.4415; 0.6415 0.1542 0.4274; 0.2268 0.7485 0.4264; 0.7217 0.7167 0.4226; 0.8480 0.4121 0.3794; 0.3329 0.4705 0.3774; 0.2759 0.0098 0.3746; 0.7732 0.9597 0.3648; 0.1771 0.7376 0.3282; 0.2813 0.2399 0.3162; 0.7882 0.2326 0.3142; 0.0012 0.9315 0.2608", "Zr": "0.4622 0.2572 0.7036; 0.5494 0.7175 0.6918; 0.0329 0.4941 0.6503; 0.9679 0.9786 0.6429; 0.4683 0.7471 0.5907; 0.5310 0.2275 0.5906; 0.9759 0.4746 0.5379; 0.0275 0.9976 0.5374; 0.4810 0.2398 0.4824; 0.5347 0.7283 0.4807; 0.0303 0.4952 0.4317; 0.9710 0.9817 0.4255; 0.4738 0.7513 0.3737; 0.5502 0.2279 0.3659; 0.0436 0.4685 0.3277; 0.0451 0.0134 0.3200"}}, "notes_on_the_results": {"doubts": ["By formal charges, the crystal's polarisation and any moved ions leave over 11 μC/cm² on each face. So its energy and stress include those of the field and the changed polarisation throughout it, and aren't its faces' own.", "The bare film that its change counts from is only metastable, 0.37 J/m² over one that has left the phase, in r²SCAN+rVV10.", "No barrier towards the lower film was calculated, so this one may only rest on a shoulder on the way there.", "Some of its molecules are on no cation, and can turn at little cost, so its levels and the vacuum's step are those of just one of many nearly tied arrangements."]}, "run_times": ["a crystal's r²SCAN+rVV10 relaxation in VASP, with steps from PET-MAD, 10 runs (12 to 24 atoms): 274 to 1,537 s each on 16 vCPUs (AMD EPYC, Intel Xeon).", "a search of the faces with the learned potential PET-MAD, 5 runs (48 to 72 atoms): 338 to 2,038 s each on 16 vCPUs (AMD EPYC).", "a film's r²SCAN+rVV10 relaxation in VASP, with steps from PET-MAD, 14 runs (48 to 72 atoms): 607 to 2,291 s each on 16 vCPUs (AMD EPYC, Intel Xeon).", "relaxations with the learned potential PET-MAD, 4 runs (48 to 72 atoms): 53 to 98 s each on 8 vCPUs (AMD EPYC, Intel Xeon).", "a film's single points in VASP, in r²SCAN+rVV10, r²SCAN, PBEsol and the LDA, with Bader's charges by critic2, 2 runs (48 to 72 atoms): 622 to 1,137 s each on 16 vCPUs (Intel Xeon).", "a film's one-shot HSE06 single point in VASP, after one in r²SCAN+rVV10, 2 runs (48 to 72 atoms): 748 to 1,466 s each on 16 vCPUs (AMD EPYC).", "a crystal's single points in VASP, in r²SCAN+rVV10, r²SCAN, PBEsol and the LDA, with Bader's charges by critic2 (12 atoms): 174 s on 8 vCPUs (AMD EPYC).", "a crystal's one-shot HSE06 single point in VASP, after one in r²SCAN+rVV10, 3 runs (12 atoms): 171 to 197 s each on 8 vCPUs (AMD EPYC).", "a crystal's single points in VASP, in r²SCAN+rVV10, r²SCAN, PBEsol and the LDA, with Bader's charges by critic2, 2 runs (12 atoms): 179 to 240 s each on 16 vCPUs (AMD EPYC).", "a film's HSE06 single point in VASP, after one in r²SCAN+rVV10 (48 atoms): 6,086 s on 32 vCPUs (AMD EPYC).", "a crystal's HSE06 single point in VASP, after one in r²SCAN+rVV10 (12 atoms): 850 s on 32 vCPUs (AMD EPYC).", "a crystal's r²SCAN+rVV10 relaxation in VASP, with steps from PET-MAD, 2 runs (12 atoms): 330 to 446 s each on 8 vCPUs (Intel Xeon).", "a molecule's r²SCAN+rVV10 relaxation in VASP, and its single points in the other functionals (4 atoms): 344 s on 16 vCPUs (Intel Xeon)."]}